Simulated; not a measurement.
{"fragment": "Si2Cl6", "formula": "Si2Cl6", "face": "ZrSi₂(021)", "about": "Part of a network of reactions for the thermal atomic layer deposition of ZrSi2 on itself. The slab was cut from the crystal at rev-vdW-DF2's lattice (a = 3.698, b = 14.789, c = 3.674 Å), and is 8.9 Å thick, with its lowest 56% of atoms held and Si outermost. In rev-vdW-DF2 it had the lowest surface energy, by only 2.8%, of 36 endings of 9 low-index faces that aren't polar, each in its smallest cell, at chemical potentials midway between those of the film's equilibria with its two neighbouring solids. In rev-vdW-DF2's tests of this slab with Cl, CO and an adatom, a finer k-mesh than the energies' moved an energy of adsorption by up to 0.02 eV (1.3%), a wider cell (where the site was the same) by 0.03 eV (2.3%), and more held layers by 0.10 eV (7.1%), where the percentages are of those energies' mean size. By rev-vdW-DF2's static energies this ending would take up more Si even at the film's Si-poor limit, so a lone fragment here binds to a face that would probably be partly covered.", "method": "Plane-wave PAW DFT. rev-vdW-DF2 made the structures and vibrations, from starts that learned potentials proposed, and r²SCAN+rVV10, optB88-vdW and RPBE are single points on those structures. optB88-vdW is close kin to rev-vdW-DF2, so their agreement shows little, and RPBE has no dispersion, so it binds large fragments too weakly. A star marks what is adsorbed. Each fragment is alone in its cell on a clean face, where a film that grows is crowded and rough. Energies are electronic, with no zero-point energy unless they say so. The slab is Zr18Si36, with its lowest 30 atoms held, in a cell of 0.92 nm² by 27.5 Å, with a dipole correction. Its k-mesh is 2×2 shifted for structures and 3×3 for energies, which are extrapolated from a Gaussian smearing of 0.2 eV. Each energy had a search for lower electronic states. rev-vdW-DF2's also tested for a magnet, and the other methods have spin only where it found one. Free molecules and solids were relaxed in rev-vdW-DF2 too, in cells and meshes of their own, and each method has one cutoff for them and the slab. Atoms count as bonded within 1.22 times the sum of their covalent radii plus 0.1 Å, and hollows of different stacking aren't told apart. Wavenumbers are with the slab held still, so by the reduced mass the stretch of a bond to one of its atoms is too low, by up to about half where that atom is much the lighter.", "search": "The learned potential PET-MAD relaxed 112 starts, which were made by bringing the free molecule down onto the face, so a form that lies behind a barrier isn't among them. It then tried 96 changes to the lowest. Another learned potential relaxed 144 more starts. DFT relaxed 4 of the proposed structures.", "known_errors": ["Against 9 binding energies of H, O and small molecules on Ru, Rh and Ir, derived from measurements, the mean absolute error was 0.33 eV (29% of the mean size) in rev-vdW-DF2, 0.49 (43%) in r²SCAN+rVV10, 0.33 (29%) in optB88-vdW and 0.29 (25%) in RPBE. In rev-vdW-DF2, all of them were too strong. RPBE's error is mostly that of NH₃ and two alkanes, which it binds too weakly or not at all. In rev-vdW-DF2, 7 differences between them of over 0.2 eV (0.61 on average) were 25% off, and 100% had the right sign. So rev-vdW-DF2 missed our pass mark (0.2 eV and 25%, with differences under 50% off and 85% right in sign). Trends between faces are barely tested. No measured case had a halogen, a precursor or a large ligand, or was on Mo or a compound.", "A random 75 early fragments were searched again, about three times as hard and from another seed. In rev-vdW-DF2 that found a state over 0.1 eV lower (3% of a mean formation energy) in 6 of them, by at most 0.8 eV. The larger ones among them had had about 50 to 65 starts on PET-MAD, where later ones have 112."], "adsorption_energy_eV": {"reaction": "Si2Cl6(g) → Si2Cl6*", "rev-vdW-DF2": -0.52, "r²SCAN+rVV10": -0.54, "optB88-vdW": -0.7, "RPBE": 0.46, "range": "1.16 eV, 209% of their mean size (0.18 eV without RPBE)", "signs": "differ, but only by RPBE's"}, "formation_energy_eV": {"reaction": "6 HCl(g) + 2 SiH4(g) → Si2Cl6* + 7 H2(g)", "rev-vdW-DF2": -5.27, "r²SCAN+rVV10": -5.46, "optB88-vdW": -5.61, "RPBE": -3.55, "range": "2.06 eV, 41% of their mean size (0.34 eV without RPBE)", "signs": "agree"}, "desorption": {"about": "Whole, by detailed balance with an ideal gas, assuming that every collision sticks with no barrier, on 15 sites a nm². It may react sooner. The adsorbate's atoms vibrate harmonically on a rigid slab, with imaginary modes and those under 50 cm⁻¹ raised to that, which understates the entropy of what is loosely bound.", "°C": [200, 300, 400], "rev-vdW-DF2_zero_point_change_on_adsorbing_eV": 0.02, "free_energy_of_adsorption_at_10_Pa_eV": {"rev-vdW-DF2": [0.79, 1.05, 1.31], "r²SCAN+rVV10": [0.77, 1.03, 1.29], "optB88-vdW": [0.62, 0.88, 1.13]}, "log10_rate_constant_per_s": {"rev-vdW-DF2": [12.1, 12.9, 13.4], "r²SCAN+rVV10": [11.9, 12.7, 13.3], "optB88-vdW": [10.3, 11.4, 12.1], "range": [1.8, 1.5, 1.3]}, "unbound_at_this_structure_or_too_weakly_bound_for_a_rate_in": ["RPBE"]}, "in_rev-vdW-DF2": {"bonded": "no bond to the slab", "bonds_to_the_slab_Å": "none, and the nearest contact is 3.85 Å", "own_bonds_Å": {"Cl1–Si2": 2.06, "Si2–Cl3": 2.05, "Si2–Cl4": 2.05, "Si2–Si5": 2.37, "Si5–Cl6": 2.06, "Si5–Cl7": 2.05, "Si5–Cl8": 2.05}, "bader_charge_e": -0.11, "bader_charges_e": {"Cl1": -0.74, "Si2": 2.14, "Cl3": -0.74, "Cl4": -0.71, "Si5": 2.14, "Cl6": -0.74, "Cl7": -0.74, "Cl8": -0.71}, "work_function_eV": {"clean": 4.95, "with_it": 4.82}, "largest_move_of_a_slab_atom_Å": 0.03, "wavenumbers_cm-1": "14 16 17 26 28 29 32 79 80 113 116 129 161 167 194 198 224 323 426 551 557 561 580 581", "structure_Å": "Cl1 0.00 0.00 2.71; Si2 -0.96 1.51 3.73; Cl3 -2.78 1.87 2.86; Cl4 -1.25 0.89 5.66; Si5 0.36 3.47 3.73; Cl6 2.12 3.15 2.70; Cl7 -0.67 5.02 2.87; Cl8 0.83 3.97 5.66"}, "run_times": ["a search for a fragment's poses with the learned potential PET-MAD (62 atoms): 266 s on 16 vCPUs (Intel Xeon).", "relaxations with a learned potential, and not DFT (62 atoms): 16 s on one shared H100.", "rev-vdW-DF2 relaxation of a slab, 6 runs (54 to 62 atoms): 16 to 344 s each on 16 vCPUs (AMD EPYC, Intel Xeon).", "rev-vdW-DF2 single point on a slab, with a search for lower electronic states, 3 runs (54 to 62 atoms): 10 to 330 s each on 16 vCPUs (AMD EPYC, Intel Xeon).", "r²SCAN+rVV10 single point on a slab, with a search for lower electronic states, 2 runs (54 to 62 atoms): 106 to 227 s each on 16 vCPUs (Intel Xeon).", "optB88-vdW single point on a slab, with a search for lower electronic states, 2 runs (54 to 62 atoms): 26 to 75 s each on 16 vCPUs (Intel Xeon).", "RPBE single point on a slab, with a search for lower electronic states, 2 runs (54 to 62 atoms): 22 to 42 s each on 16 vCPUs (Intel Xeon).", "rev-vdW-DF2 force constants of an adsorbate by finite differences in the DFT code, 2 runs (62 atoms): 149 to 239 s each on 16 vCPUs (AMD EPYC, Intel Xeon)."]}